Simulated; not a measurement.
{"formula": "K3Pr2AcSe6", "space_group": "C2/m", "property": "relaxed structure and formation energy", "method": {"name": "r²SCAN+rVV10", "program": "our DFT code", "known_error": "On compounds with a large volume per atom in our tests, it missed measured formation enthalpies by 0.06 eV per atom and volumes by 1.7% on average."}, "notes": ["A learned potential took the relaxation's first steps, and DFT finished it. No distortion of lower symmetry was looked for, except any that an order of spins or orbitals brings, so the crystal may be unstable against one.", "The values with spin–orbit coupling rest on a further run, with no atom moved. All the others leave it out.", "The hull is built from a list of measured and predicted phases of these elements, in the same method. Most of those were relaxed by a learned potential and then loosely by DFT, which in a few left the potential's cell as it was.", "A label such as K1 counts that element's sites, in the structure's order.", "The formation energy is relative to bcc K, double hcp Pr, fcc Ac and trigonal Se.", "Our list of phases has no other structure of this formula, so none was compared.", "Pr is calculated as trivalent, with its 4f electrons held in the core, so their moment and levels are left out. Its PAW file is pslibrary's, regenerated with an added f projector that was set by agreement with VASP.", "Holding 4f in the core leaves false steps in formation energy from one lanthanide to the next. The energy above the hull mostly cancels these steps. A frozen 4f shell overstates the lanthanides' contraction. In our r²SCAN tests against measured cells, insulators' volumes were typically 2% too large with Pr or Nd and 1 to 2% too small with Dy to Tm, against 0.5% too large with Y, La or Lu.", "Actinium has no stable isotope, so this crystal is radioactive.", "The gap in r²SCAN+rVV10 is usually too narrow, but the 4f levels that are left out, above all Pr's and Tb's, can really lie inside a wide gap, and make the real one narrower still.", "With spin–orbit coupling a gap in r²SCAN+rVV10 is usually too narrow, so it needn't be nearer the real one than the gap without.", "Its values with spin–orbit coupling are our DFT code's without it, plus the changes that VASP finds in r²SCAN, since our DFT code can't add it with our PAW files that hold 4f electrons in the core."], "values": {"formation_energy_eV_per_atom": -2.046, "energy_above_hull_meV_per_atom": 4, "band_gap_eV": 2.38, "gap_is_direct": false, "least_direct_gap_eV": 2.66, "density_g_per_cm3": 4.76, "volume_Å3_per_atom": 31.98, "magnetic_order_without_4f_moments": "none", "formation_energy_with_spin_orbit_eV_per_atom": -2.038, "band_gap_with_spin_orbit_eV": 2.23, "least_direct_gap_with_spin_orbit_eV": 2.6, "dimensions_of_bonding": 3, "is_polar": false, "nearest_neighbours_Å": {"Pr–Se": 3.01, "Ac–Se": 3.1, "K–Se": 3.27}, "neighbours": {"K1": "6 Se (2 at 3.27 and 4 at 3.35 Å) [KSe₆ octahedron, angles 82 to 98°]", "K2": "6 Se (2 at 3.28, 2 at 3.34 and 2 at 3.36 Å) [KSe₆ octahedron, angles 82 to 98°]", "Pr": "6 Se at 3.01 Å [PrSe₆ octahedron, angles 86 to 93°]", "Ac": "6 Se at 3.10 Å [AcSe₆ octahedron, angles 86 to 94°]", "Se1": "2 Pr at 3.01 Å, 1 Ac at 3.10 Å and 3 K (1 at 3.27 and 2 at 3.34 Å)", "Se2": "2 Pr at 3.01 Å, 1 Ac at 3.10 Å and 3 K (1 at 3.28, 1 at 3.35 and 1 at 3.36 Å)"}, "lowest_mixture_of_other_formulas": [{"formula": "KPrSe2", "space_group": "R-3m", "share_of_atoms": 0.667, "formation_energy_eV_per_atom": -2.027, "structure_is_by_analogy": true}, {"formula": "KAcSe2", "space_group": "R-3m", "share_of_atoms": 0.333, "formation_energy_eV_per_atom": -2.096, "structure_is_by_analogy": true}], "energy_above_that_mixture_meV_per_atom": 4}, "structure": {"cell": {"a": 7.649, "b": 13.251, "c": 7.99, "beta": 108.63}, "sites": [["K", "2a", 0, 0, 0], ["K", "4g", 0, 0.3344, 0], ["Pr", "4h", 0, 0.1668, 0.5], ["Ac", "2d", 0, 0.5, 0.5], ["Se", "4i", 0.2301, 0, 0.7181], ["Se", "8j", 0.244, 0.3287, 0.7179]], "relaxed_in": "r²SCAN+rVV10", "before_relaxation": {"source": "a calculated one from the Alexandria database", "space_group": "C2/m", "cell": {"a": 7.707, "b": 13.35, "c": 8.136, "beta": 108.42}, "sites": [["K", "2a", 0, 0, 0], ["K", "4g", 0, 0.334, 0], ["Pr", "4h", 0, 0.1668, 0.5], ["Ac", "2d", 0, 0.5, 0.5], ["Se", "4i", 0.229, 0, 0.7142], ["Se", "8j", 0.2426, 0.3288, 0.7139]]}}, "notes_on_the_results": {"notes": ["Through its 6 Se, Pr shares edges with 3 Pr and 3 Ac. Through its 6 Se, Ac shares edges with 6 Pr. That count leaves out K.", "No moments survive from a start with parallel spins.", "The band gap is indirect, from Γ to the zone-boundary point k = (0, 1, 0). The least direct gap lies at a point near k = (0.03, 0.92, −0.04). Here k is in the reciprocal axes of the conventional cell.", "In VASP's r²SCAN, the gap with spin–orbit coupling is 2.28 eV, against 2.44 eV without it. Its band edges weren't searched for again with spin–orbit coupling, so its gap with that may be too wide."]}, "run_times": {"relaxation_and_ground_state": ["The learned potential PET-OMat, first guess at the structure, which DFT may not use (12 atoms): 6 s on 4 vCPUs (Intel Xeon).", "Our DFT code, r²SCAN+rVV10 single point (12 atoms, 3×3×3 k-mesh, spin-polarised): 3.1 min on 4 vCPUs (Intel Xeon).", "Our DFT code, r²SCAN+rVV10 single point (12 atoms, 108 k-points): 30 s on 16 vCPUs (Intel Xeon).", "Our DFT code, r²SCAN+rVV10 relaxation (12 atoms, 3×3×3 k-mesh, 6 steps): 1.8 min on 16 vCPUs (Intel Xeon).", "Our DFT code, r²SCAN+rVV10 single point with band energies, 3 runs (12 atoms, 3×3×3 k-mesh): from 21 s (bands at 23 k-points) to 32 s (bands at 47 k-points) on 16 vCPUs (Intel Xeon), summing to 82 s."]}}